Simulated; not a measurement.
{"formula": "Sc2Ti2Ge2C", "space_group": "I4/mmm", "property": "electric field gradients and quadrupole couplings", "method": {"name": "r²SCAN", "program": "dft", "known_error": "In our tests on 74 crystals, none a known magnet or with a U, 83 quadrupole couplings lay typically 10% from the measured ones, but small ones can be far off, and in four salts with nearly degenerate d orbitals Fe's Mössbauer splittings were mostly 1.6 to 3 times too large."}, "notes": ["The gradients are for atoms at rest. Vzz is the tensor's principal value of largest size. A coupling is the size of eQVzz/h, for the isotope's tabulated quadrupole moment Q (Stone, IAEA, INDC(NDS)-0833, 2021).", "The gradients are those of the magnetic state, whose order, uneven filling of the orbitals or slight distortion can give a site a gradient or an asymmetry that the structure's symmetry forbids. Where it makes a site's atoms differ, the largest is given. An NQR line leaves out the hyperfine field of that order, which would split it."], "caution": "Some of these results are doubtful; see the notes after them.", "values": {"sites": {"Sc": {"Vzz_1e21_V_per_m2": -4.63, "asymmetry": 0.0, "Vzz_axis": "along c (towards a neighbouring C)", "isotope": "45Sc", "quadrupole_coupling_size_MHz": 24.6, "highest_NQR_line_MHz": 5.28}, "Ti": {"Vzz_1e21_V_per_m2": -13.0, "asymmetry": 0.03, "isotope": "49Ti", "quadrupole_coupling_size_MHz": 77.8, "highest_NQR_line_MHz": 16.7}, "Ge": {"Vzz_1e21_V_per_m2": -2.93, "asymmetry": 0.0, "isotope": "73Ge", "quadrupole_coupling_size_MHz": 13.9, "highest_NQR_line_MHz": 2.32}, "C": {"Vzz_1e21_V_per_m2": 1.35, "asymmetry": 0.0}}}, "structure": {"cell": {"a": 4.098, "c": 14.139}, "sites": [["Sc", "4e", 0, 0, 0.1639], ["Ti", "4c", 0, 0.5, 0], ["Ge", "4e", 0, 0, 0.3648], ["C", "2a", 0, 0, 0]], "relaxed_in": "r²SCAN", "starting_structure": "a calculated one from the Alexandria database"}, "ground_state": {"method": "r²SCAN", "program": "dft", "energy_above_hull_meV_per_atom": 26, "magnetic_order": "ferromagnetic"}, "notes_on_the_results": {"notes": ["At Ti, Ge and C, a coarser mesh of k-points may change the gradient by up to a quarter, or by 0.04 × 10²¹ V/m² where it is small.", "The remaining notes are on the crystal's structure and ground state.", "DFT often gives a metal weak moments that the real one lacks, so this one's may not be real."]}, "run_times": {"this_property": ["r²SCAN single point with electric field gradients, 2 runs (7 atoms, spin-polarised): 37 s (1,728 k-points) and 46 s (3,200 k-points) on 16 vCPUs (AMD EPYC)."]}}